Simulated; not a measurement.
{"formula": "CaPdAl", "space_group": "Pnma", "property": "optical response and colour of a metal", "method": {"name": "r²SCAN", "program": "dft", "known_error": "In our tests on 21 metals, its reflectance near 633 nm missed the measured one by 4 percentage points in the median, but by 19 to 28 in copper, TiN and AuAl₂, and in an earlier test by 38 in VN."}, "notes": ["The spectrum is that of independent particles, without local fields or spin–orbit coupling. The free electrons' damping isn't calculated, but taken as 0.1 eV. The transitions between bands are smeared by 0.1 eV, and their lifetimes, which would smooth peaks and dips, are left out.", "A reflectance is a flat surface's at normal incidence, and the colour is that of its mirror reflection in daylight. They and ε are means over polarisations. The film is free-standing and has that mean ε, and the sunlight is AM1.5G. The sphere is far smaller than the wavelength, and a value for a range is a mean over photon energy. The dip is the lowest clear local minimum from 390 to 750 nm, and its place is only rough.", "The lowest plasmon is taken as the first energy at which ε₁ rises through zero with an ε₂ under 2, or under 5 if that zero is sharp. The strongest peak of energy loss can lie far higher. Over 8 eV ε₁ often grazes zero, so the plasmon can be many eV wide, and another zero could have counted. Its energy hasn't been tested against measurement."], "structure": {"cell": {"a": 7.139, "b": 4.269, "c": 7.985}, "sites": [["Ca", "4c", 0.03, 0.25, 0.1751], ["Pd", "4c", 0.283, 0.25, 0.8758], ["Al", "4c", 0.1359, 0.25, 0.5591]], "relaxed_in": "r²SCAN", "starting_structure": "a calculated one from the Alexandria database"}, "values": {"unscreened_plasma_energy_of_free_electrons_eV": 4.2, "least_unscreened_plasma_energy_over_polarisations_eV": 2.7, "polarisation_of_plasmon_and_onset": "along b", "lowest_plasmon_eV": 12.07, "interband_onset_eV": null, "reflectance_percent": {"450 nm": 60, "550 nm": 57, "633 nm": 63, "650 nm": 64}, "permittivity_at_633_nm": {"ε1": -8.7, "ε2": 13}, "dip_in_reflectance": {"wavelength_nm": 520, "reflectance_percent": 55}, "interband_ε2": {"0.5 eV": 69, "0.75 eV": 51, "1 eV": 32, "1.25 eV": 26, "1.5 eV": 21, "2 eV": 12, "3 eV": 6.9, "5 eV": 3.8}, "plasmonic_quality_−ε1/ε2_at_633_nm": 0.69, "colour_CIELAB": {"L*": 81, "a*": 4, "b*": -1, "C*": 5}, "sunlight_absorbed_by_an_opaque_piece_percent": 35, "daylight_through_a_10_nm_film_percent": 34, "width_of_hyperbolic_range_eV": 0.0, "absorption_of_a_small_sphere_in_water_um2_per_um3": {"400 to 700 nm": 25, "700 to 1350 nm": 5.2}, "mean_interband_ε2_from_800_to_2500_nm": 38}, "ground_state": {"method": "r²SCAN", "program": "dft", "energy_above_hull_meV_per_atom": 0, "magnetic_order": "none"}, "notes_on_the_results": {"notes": ["The free electrons' plasma energy is 4.20 eV (4.1 along a, 5.4 along b and 2.7 along c). The plasmon is given for light polarised along b, where the crystal conducts best. That polarisation's ε₁ first rises through zero at 7.15 eV, but with an ε₂ of 2.9 that is too damped to count as a plasmon. With such a loss a zero counts only if its width is under a fifth of its energy, and this one's width is more than that energy. The lowest zero that is sharp, or has little loss, is the plasmon at 12.07 eV.", "Up to 8 eV, the mean ε₂ of the transitions between bands has a local peak of 4.5 at 5.7 eV. For light polarised along b, the ε₂ of the transitions between bands is already over 1 at 0.3 eV, the lowest energy that is looked at, so no onset is given. A clear window, in which it stays under 1 just above the plasmon, is looked for only where the plasmon lies under 5 eV.", "At 633 nm, by axis, ε is −10 + 13i along a, −11 + 13i along b and −4.6 + 12i along c. Depending on the polarisation, it reflects 66% along a, 68% along b and 55% along c, a contrast of 14 points by the unrounded values.", "Between 0.5 and 5 eV, a small sphere of it in water absorbs with its most prominent peak at 4.67 eV, where its cross-section for each volume is 98 μm² per μm³ and ε is −2.0 + 3.7i for the polarisation that absorbs most. The sphere's plasmon needs ε₁ near −3.5 and a small ε₂.", "From 5.29 eV to 5.68 eV, ε₁ is negative for one polarisation and positive for another, and that is the widest of several such stretches. But to count as hyperbolic it has to be larger in size than ε₂ in both, and no such range is 0.05 eV wide. Within that stretch it comes nearest at 5.38 eV, where ε is −0.30 + 3.9i along a, −0.49 + 3.9i along b and 0.43 + 3.7i along c."]}, "run_times": {"this_property": ["r²SCAN single point with independent-particle optics (12 atoms, 240 k-points, 60-point k-mesh for the optics, 174 bands, k·p interpolation between the k-points): 1.7 min on 4 vCPUs (AMD EPYC)."]}}